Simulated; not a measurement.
{"property": "hyperfine couplings of a paramagnetic defect, as ESR and ENDOR would see them", "host": "α-quartz SiO₂", "formula": "SiO2", "defect": "B on a site of Si next to Sn on a site of Si", "symbol": "B_Si–Sn_Si", "charge": 0, "spin_S": "1/2", "method": "Every coupling is calculated by DFT, and not measured, in the plane-wave PAW program VASP 6.6.1 (a patched build), with the tensors as in Szász, Hornos, Marsman and Gali (Phys. Rev. B 88, 075202). Each is under its method's name: the screened hybrid HSE06; DD-PBE0, an unscreened hybrid with a share of 1/ε∞ = 0.417 of exact exchange (with ε∞ from r²SCAN in our DFT code); the meta-GGA r²SCAN; or the GGA PBEsol. With less exact exchange a trapped carrier tends to spread further. The cell has 144 sites, on r²SCAN's lattice from our DFT code, with the Γ point alone, a cutoff of 400 eV and the PAW files B, O, Si_GW and Sn_d_GW. The starting structure and the spin came from an earlier search over sites, shapes and spins, in r²SCAN and HSE06 in our DFT code. HSE06 relaxed it at that spin, aiming at forces under 0.05 eV/Å. Each method was then made self-consistent at that one structure and spin, from HSE06's orbitals. The contact term includes VASP's perturbative term for the core's polarisation at B and O, which VASP finds with a GGA's potential in every method. It leaves out the frozen core's polarisation at Si and Sn. The calculation is scalar-relativistic, with no spin–orbit coupling, and so has no g shift and no orbital term. It has no vibrations either. Nuclear spins, moments and abundances are from EasySpin's table, after Stone (IAEA INDC(NDS)-0658 and 0650).", "lab_check": "For nuclei other than transition-metal guests' own, the method passed its check against 73 measured couplings of 45 centres: HSE06's median error in a coupling's size was 7%, with 65 within 30%. DD-PBE0's was 7%, r²SCAN's 10% and PBEsol's 19%. HSE06's median error in 16 measured quadrupole couplings' sizes was 8%, and 58 of 71 centres had the point group of their source's model. Signs weren't checked, and many of the measured values were read from abstracts or from others' tables. Another 8 measured centres have no finished calculation.", "known_error": "In tests in HSE06 on a few centres, the largest coupling of the atom with the most spin changed by up to 7% in a cell twice as large (5 centres, in SiC, AlN, Si₃N₄ and HfO₂), by up to 3% with a higher cutoff and finer grids (9 centres), and by under 1% when relaxed further (10). In the first two of those tests, weaker couplings changed by up to 11% and 6%. All of those were at the Γ point. For five more centres in smaller cells of InGaZnO₄, In₂O₃ and ZnO, three of them at a mean-value point, the higher cutoff and finer grids changed none by over 4%. In narrower gaps the spin reaches further, and the errors are larger: for Se⁺ in Si, in PBEsol, 512 sites on a mesh changed the nearest Si's coupling by about 20%, and a weaker one by over a factor of two. Each PAW file was tested on a few small radicals or free ions, against all-electron X2C in PySCF in the same functional, with the coupling's operator by our own code. Each isotope below has VASP's error in a for the worst test with s-like spin, and for the worst with pure p or d spin, whose a comes from polarisation alone, where there was such a test. Those errors are percentages of the all-electron HSE06 value, and a positive one lies on the side away from zero. With p or d spin, much of r²SCAN's and PBEsol's difference from HSE06 in a is this error in the core's treatment, so b and the atoms' spins compare the functionals more fairly. The field gradients weren't tested in that way. Quadrupole couplings of B, Zn, Ga, Ge and In may be somewhat off. Searching 61 defects again, with three times the random moves, found a lower state at 7 of their 183 stable charges (4%).", "definitions": "Couplings are for H = S·A·I, with the state's whole spin S, and include the sign of the isotope's magnetic moment. The isotropic part a is the contact term. The axial part b is half of the dipolar principal value of largest size, so an axial tensor has a + 2b along its axis and a − b across it. At g = 2, 28.0 MHz splits a line by 1 mT. Vzz is the electric field gradient's principal value of largest size, and η is |Vxx − Vyy|/|Vzz|. In the methods other than HSE06, b and Vzz are from the principal values whose axes lie nearest to HSE06's. An atom's spin is the net spin, in electrons, of all the space that is nearer to it than to any other atom, so a vacancy's is shared among its neighbours. The parts by angular momentum are those within its PAW sphere, which misses much of a diffuse orbital and can take in some of a neighbour's. Places are in Å from the defect's middle. They and the axes are in the Cartesian frame of the primitive cell below. A small v is a vacancy.", "structure_in_HSE06": {"in_words": "One B lies on a 4-fold site of Si, with 4 O at 1.40 to 1.50 Å. One Sn lies on a 4-fold site of Si, with 4 O at 1.90 to 1.97 Å. Those two atoms are 3.06 Å apart.", "atoms_as_element_x_y_z_spin": ["B -0.47 1.09 0.97 -0.02", "Sn 0.47 -1.09 -0.97 0.00", "O -1.30 0.87 2.07 0.02", "O 0.92 1.09 1.26 0.00", "O -0.79 2.23 0.06 0.43", "O -0.83 0.14 -0.14 0.54", "O 1.58 -0.53 -2.40 0.00", "O 1.63 -1.80 0.37 0.01", "O -0.65 -2.46 -1.68 0.00"]}, "spin_on_all_atoms_by_element": {"HSE06": {"B": -0.02, "O": 1.02, "Si": 0.0, "Sn": 0.0}, "DD-PBE0": {"B": -0.02, "O": 1.02, "Si": 0.0, "Sn": 0.0}, "r²SCAN": {"B": -0.02, "O": 1.02, "Si": 0.0, "Sn": 0.0}, "PBEsol": {"B": -0.01, "O": 1.01, "Si": 0.0, "Sn": 0.0}}, "isotopes": {"¹¹⁹Sn": {"I": "1/2", "γ/2π_MHz/T": -15.966, "natural_abundance_percent": 8.59, "tests_on_radicals": {"with s-like spin": {"all_electron_a_in_HSE06_MHz": -4108, "VASP's_error_percent": {"HSE06": -2, "r²SCAN": -3, "PBEsol": 4}}, "with pure p spin": {"all_electron_a_in_HSE06_MHz": -1134, "VASP's_error_percent": {"HSE06": -9, "r²SCAN": -22, "PBEsol": 8}}, "VASP's_error_in_b_in_HSE06_percent": 0}}, "¹¹B": {"I": "3/2", "γ/2π_MHz/T": 13.663, "Q_barn": 0.04059, "natural_abundance_percent": 80.1, "tests_on_radicals": {"with s-like spin": {"all_electron_a_in_HSE06_MHz": 375, "VASP's_error_percent": {"HSE06": 1, "r²SCAN": 2, "PBEsol": 4}}, "with pure p spin": {"all_electron_a_in_HSE06_MHz": -22.0, "VASP's_error_percent": {"HSE06": 99, "r²SCAN": -81, "PBEsol": 5}}, "VASP's_error_in_b_in_HSE06_percent": 2}}, "¹⁷O": {"I": "5/2", "γ/2π_MHz/T": -5.774, "Q_barn": -0.0256, "natural_abundance_percent": 0.038, "tests_on_radicals": {"with s-like spin": {"all_electron_a_in_HSE06_MHz": -275, "VASP's_error_percent": {"HSE06": 3, "r²SCAN": 15, "PBEsol": 6}}, "with pure p spin": {"all_electron_a_in_HSE06_MHz": -58.8, "VASP's_error_percent": {"HSE06": 5, "r²SCAN": 69, "PBEsol": 19}}, "VASP's_error_in_b_in_HSE06_percent": 2}}, "²⁹Si": {"I": "1/2", "γ/2π_MHz/T": -8.465, "natural_abundance_percent": 4.6832, "tests_on_radicals": {"with s-like spin": {"all_electron_a_in_HSE06_MHz": -416, "VASP's_error_percent": {"HSE06": 1, "r²SCAN": -5, "PBEsol": 2}}, "with pure p spin": {"all_electron_a_in_HSE06_MHz": -145, "VASP's_error_percent": {"HSE06": 3, "r²SCAN": -15, "PBEsol": 8}}, "VASP's_error_in_b_in_HSE06_percent": -1}}}, "about_the_shells": "No symmetry was imposed on the runs. The approximate point group has those of the crystal's operations that keep the nearby atoms within 0.07 Å (0.2 Å in a flexible network, if its bonds match), and the main spins and their couplings within 15%, in HSE06 or on a mesh if one was run. Spins and tensors are averaged over it, since the supercell and its k-point often have less symmetry than the defect. Where they split like nuclei by more than that, the group found is too low. A shell is the nuclei of one element that lie about as far from the defect's middle and whose principal values match within about 5% of the largest, by symmetry or by chance. Its values are their mean, and its place, neighbours and axis are those of one of them. Only the defect's own atoms, those with the most spin and the most strongly coupled are given, and none that lies nearly as close to the defect's image in the next cell. The values are for one frozen structure, whose spin can be gathered on fewer atoms than ESR finds. A real centre that hops or tunnels between like distortions shows their average, and one on another of the host's sites may differ.", "approximate_point_group": "C1", "shells": [{"nucleus": "¹¹⁹Sn", "count": 1, "role": "the defect's own", "place_Å": "0.47 -1.09 -0.97", "from_the_nearest_atom_with_the_most_spin_Å": 1.97, "neighbours": "4 O at 1.90 to 1.97 Å", "spin_on_each_atom": {"HSE06": -0.001, "DD-PBE0": -0.003, "r²SCAN": -0.002, "PBEsol": 0.0}, "spin_in_its_sphere_in_HSE06": {"s": -0.004, "p": -0.005, "d": 0.007, "f": 0.003}, "isotropic_a_MHz": {"HSE06": 210, "DD-PBE0": 223, "r²SCAN": 265, "PBEsol": 218}, "axial_b_MHz": {"HSE06": -9.82, "DD-PBE0": -10.6, "r²SCAN": -8.73, "PBEsol": -8.2}, "principal_values_in_HSE06_MHz": [227, 212, 190], "axis_of_b_in_HSE06": "0.72 0.17 -0.68"}, {"nucleus": "¹¹B", "count": 1, "role": "the defect's own", "place_Å": "-0.47 1.09 0.97", "from_the_nearest_atom_with_the_most_spin_Å": 1.5, "neighbours": "4 O at 1.40 to 1.50 Å", "spin_on_each_atom": {"HSE06": -0.016, "DD-PBE0": -0.02, "r²SCAN": -0.016, "PBEsol": -0.011}, "spin_in_its_sphere_in_HSE06": {"s": -0.004, "p": -0.012}, "isotropic_a_MHz": {"HSE06": -19.2, "DD-PBE0": -23.0, "r²SCAN": -19.8, "PBEsol": -14.6}, "core's_part_of_a_in_HSE06_MHz": 1.53, "axial_b_MHz": {"HSE06": -2.58, "DD-PBE0": -2.6, "r²SCAN": -2.38, "PBEsol": -2.33}, "principal_values_in_HSE06_MHz": [-24.4, -17.3, -15.9], "axis_of_b_in_HSE06": "0.96 0.00 -0.28", "quadrupole_coupling_eQVzz/h_MHz": {"HSE06": 1.21, "DD-PBE0": 1.28, "r²SCAN": 1.2, "PBEsol": 1.04}, "η_in_HSE06": 0.75}, {"nucleus": "¹⁷O", "count": 1, "role": "the one with the most spin in HSE06", "place_Å": "-0.83 0.14 -0.14", "neighbours": "1 B at 1.50 Å and 1 Sn at 1.97 Å", "spin_on_each_atom": {"HSE06": 0.543, "DD-PBE0": 0.579, "r²SCAN": 0.517, "PBEsol": 0.478}, "spin_in_its_sphere_in_HSE06": {"s": 0.011, "p": 0.454}, "isotropic_a_MHz": {"HSE06": -57.8, "DD-PBE0": -74.5, "r²SCAN": -77.3, "PBEsol": -30.3}, "core's_part_of_a_in_HSE06_MHz": 74.2, "axial_b_MHz": {"HSE06": -86.3, "DD-PBE0": -92.6, "r²SCAN": -81.8, "PBEsol": -73.2}, "principal_values_in_HSE06_MHz": [-230, 30.5, 26.4], "axis_of_b_in_HSE06": "0.16 0.86 -0.48", "quadrupole_coupling_eQVzz/h_MHz": {"HSE06": 7.16, "DD-PBE0": 7.61, "r²SCAN": 6.79, "PBEsol": 6.29}, "η_in_HSE06": 0.97}, {"nucleus": "¹⁷O", "count": 1, "place_Å": "-0.79 2.23 0.06", "from_the_nearest_atom_with_the_most_spin_Å": 2.1, "neighbours": "1 B at 1.49 Å and 1 Si at 1.65 Å", "spin_on_each_atom": {"HSE06": 0.435, "DD-PBE0": 0.427, "r²SCAN": 0.425, "PBEsol": 0.4}, "spin_in_its_sphere_in_HSE06": {"s": 0.008, "p": 0.37}, "isotropic_a_MHz": {"HSE06": -40.0, "DD-PBE0": -52.1, "r²SCAN": -59.9, "PBEsol": -21.3}, "core's_part_of_a_in_HSE06_MHz": 60.9, "axial_b_MHz": {"HSE06": -72.6, "DD-PBE0": -72.5, "r²SCAN": -70.6, "PBEsol": -64.2}, "principal_values_in_HSE06_MHz": [-185, 32.8, 32.4], "axis_of_b_in_HSE06": "0.00 0.86 0.51", "quadrupole_coupling_eQVzz/h_MHz": {"HSE06": 8.38, "DD-PBE0": 8.42, "r²SCAN": 8.05, "PBEsol": 7.63}, "η_in_HSE06": 0.48}, {"nucleus": "²⁹Si", "count": 1, "place_Å": "-1.80 2.95 -1.03", "from_the_nearest_atom_with_the_most_spin_Å": 3.11, "neighbours": "4 O at 1.60 to 1.65 Å", "spin_on_each_atom": {"HSE06": -0.001, "DD-PBE0": -0.002, "r²SCAN": -0.003, "PBEsol": 0.0}, "spin_in_its_sphere_in_HSE06": {"s": -0.002, "p": -0.004, "d": 0.002}, "isotropic_a_MHz": {"HSE06": 16.2, "DD-PBE0": 17.8, "r²SCAN": 17.2, "PBEsol": 13.4}, "axial_b_MHz": {"HSE06": -0.58, "DD-PBE0": -0.44, "r²SCAN": -0.55, "PBEsol": -0.66}, "principal_values_in_HSE06_MHz": [17.2, 16.3, 15.0], "axis_of_b_in_HSE06": "0.64 -0.56 0.52"}, {"nucleus": "¹⁷O", "count": 1, "place_Å": "-2.65 4.08 -0.27", "from_the_nearest_atom_with_the_most_spin_Å": 4.34, "neighbours": "2 Si at 1.60 to 1.61 Å", "spin_on_each_atom": {"HSE06": 0.016, "DD-PBE0": 0.011, "r²SCAN": 0.024, "PBEsol": 0.03}, "spin_in_its_sphere_in_HSE06": {"p": 0.014}, "isotropic_a_MHz": {"HSE06": -0.97, "DD-PBE0": -1.33, "r²SCAN": -2.12, "PBEsol": -0.31}, "core's_part_of_a_in_HSE06_MHz": 2.43, "axial_b_MHz": {"HSE06": -3.11, "DD-PBE0": -2.34, "r²SCAN": -4.36, "PBEsol": -5.18}, "principal_values_in_HSE06_MHz": [-7.18, 2.21, 2.07], "axis_of_b_in_HSE06": "0.78 -0.42 0.46", "quadrupole_coupling_eQVzz/h_MHz": {"HSE06": -5.66, "DD-PBE0": -5.8, "r²SCAN": -5.33, "PBEsol": -5.26}, "η_in_HSE06": 0.21}, {"nucleus": "²⁹Si", "count": 1, "place_Å": "-2.82 0.92 2.57", "from_the_nearest_atom_with_the_most_spin_Å": 3.44, "neighbours": "4 O at 1.60 to 1.62 Å", "spin_on_each_atom": {"HSE06": 0.0, "DD-PBE0": 0.0, "r²SCAN": 0.0, "PBEsol": 0.0}, "isotropic_a_MHz": {"HSE06": 1.05, "DD-PBE0": 0.82, "r²SCAN": 1.71, "PBEsol": 1.96}, "axial_b_MHz": {"HSE06": -0.29, "DD-PBE0": -0.29, "r²SCAN": -0.29, "PBEsol": -0.3}, "principal_values_in_HSE06_MHz": [1.4, 1.28, 0.46], "axis_of_b_in_HSE06": "-0.63 -0.03 0.78"}, {"nucleus": "²⁹Si", "count": 1, "place_Å": "1.93 0.78 2.48", "from_the_nearest_atom_with_the_most_spin_Å": 3.86, "neighbours": "4 O at 1.61 to 1.63 Å", "spin_on_each_atom": {"HSE06": 0.0, "DD-PBE0": -0.001, "r²SCAN": -0.001, "PBEsol": 0.0}, "isotropic_a_MHz": {"HSE06": 1.15, "DD-PBE0": 1.25, "r²SCAN": 1.29, "PBEsol": 1.02}, "axial_b_MHz": {"HSE06": -0.17, "DD-PBE0": -0.17, "r²SCAN": -0.16, "PBEsol": -0.18}, "principal_values_in_HSE06_MHz": [1.33, 1.31, 0.8], "axis_of_b_in_HSE06": "0.72 0.04 0.69"}], "agreement_between_methods": {"about": "Each is against HSE06. The overlap is 1 − Σ|s − s′|/Σ(|s| + |s′|) over all atoms, and is 1 where their spins are the same. The counts and the mean are over the shells above that have a principal value of 5 MHz or more in HSE06, and the mean is of the changes' sizes, in the principal value whose axis lies nearest to that of HSE06's largest.", "DD-PBE0": {"overlap_of_the_atoms'_spins": 0.97, "shells_with_the_same_sign_of_a": "6 of 6", "same_strongest_shell": true, "mean_change_in_the_largest_principal_value_percent": 11}, "r²SCAN": {"overlap_of_the_atoms'_spins": 0.96, "shells_with_the_same_sign_of_a": "6 of 6", "same_strongest_shell": false, "mean_change_in_the_largest_principal_value_percent": 16}, "PBEsol": {"overlap_of_the_atoms'_spins": 0.9, "shells_with_the_same_sign_of_a": "6 of 6", "same_strongest_shell": false, "mean_change_in_the_largest_principal_value_percent": 22}}, "host_crystal": {"space_group": "P3_221", "primitive_cell_Å": ["4.9192 0.0000 0.0000", "-2.4596 4.2602 0.0000", "0.0000 0.0000 5.4160"], "supercell_matrix": [[-2, 1, 0], [-2, -3, 0], [2, 1, 2]], "nearest_image_Å": 13}, "run_times": ["a rough start in PBEsol or PBEsol+U, an HSE06 relaxation, and the couplings in HSE06 and then in the three other methods, in VASP (144 atoms): 5,643 s on 16 vCPUs (AMD EPYC)."]}